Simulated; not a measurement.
{"formula": "Sr10(AsO4)6S", "space_group": "P-3", "property": "refractive index and optical absorption", "method": {"name": "r²SCAN by independent particles, moved to HSE06's gap, without excitons, local fields, phonons or spin–orbit coupling", "program": "dft", "known_error": "In our tests on 54 crystals with direct gaps over 1.2 eV, it missed the refractive index measured below the gap by 3% on average, while Abbe numbers were about a quarter too high, and absorption near the edge was often only half the measured."}, "notes": ["The remaining notes are on the crystal's structure and ground state.", "The gap in r²SCAN is typically 20 to 30% too narrow, by our tests."], "values": {"refractive_index_at_long_wavelengths": 1.75, "electronic_permittivity": 3.06, "refractive_index_at_589_nm": 1.77, "birefringence_at_long_wavelengths": 0.0, "birefringence_at_589_nm": 0.001, "abbe_number": 45, "onset_of_direct_absorption_at_1_per_μm_eV": 4.7, "onset_above_band_gap_eV": 0.52, "onset_of_direct_absorption_at_10_per_μm_eV": 6.03, "direct_absorption_at_589_nm_per_μm": 0, "efficiency_of_an_ideal_solar_cell_0.5_μm_thick_by_direct_absorption_percent": 0.0}, "structure": {"cell": {"a": 10.109, "c": 7.326}, "sites": [["Sr", "2d", "1/3", "2/3", 0.0154], ["Sr", "2d", "1/3", "2/3", 0.5207], ["Sr", "6g", 0.0123, 0.2559, 0.7566], ["As", "6g", 0.0279, 0.3985, 0.2539], ["O", "6g", 0.0694, 0.3029, 0.4121], ["O", "6g", 0.1065, 0.3866, 0.0557], ["O", "6g", 0.1165, 0.5885, 0.3], ["O", "6g", 0.1637, 0.6799, 0.7584], ["S", "1a", 0, 0, 0]], "relaxed_in": "r²SCAN", "starting_structure": "a guess, made by putting other elements into another crystal's structure, and relaxing or resizing it with learned potentials"}, "ground_state": {"method": "r²SCAN", "program": "dft", "energy_above_hull_meV_per_atom": 0, "magnetic_order": "none"}, "notes_on_the_results": {"notes": ["Every transition is moved up by 0.81 eV, which makes the least direct gap 4.19 eV, as in HSE06. That is also its band gap, to within 0.02 eV.", "The transition across r²SCAN's least direct gap, at Γ, is weak: its Kane energy 2|p|²/m is 0.37 eV, as a mean over polarisations (0.56 across c and 0.00 along c). That is summed over the 2 transitions within about 0.03 eV of the lowest. The first transition at that point whose mean Kane energy is 1 eV or more lies 1.77 eV higher.", "Direct absorption that is under 1 per μm, but can still matter in a thick piece, begins at the least direct gap of 4.19 eV.", "Some polarisation reaches 1 per μm at 4.69 eV, and at 5.48 eV all of them do, a spread of 0.79 eV. By axis, it is first reached at 5.48 eV across c and 4.69 eV along c.", "Up to 11 eV, the mean ε₂, smoothed by 0.1 eV, has peaks of 1.2 at 6.7 eV and 3.8 at 8.6 eV.", "The onsets share the error of HSE06's gap. In our tests on crystals other than halides to which it gave 4 to 6 eV, HSE06 missed 14 measured band gaps by 0.4 eV on average, nearly always too narrow, and 28 edges of absorption by as much, either way."]}, "run_times": {"this_property": ["HSE06 single point with band energies (41 atoms, 9 k-points, bands at 3 k-points): 34 s on 16 vCPUs (AMD EPYC).", "r²SCAN single point with independent-particle optics (41 atoms, 36 k-points, 353 bands, k·p interpolation between the k-points): 63 s on 16 vCPUs (AMD EPYC).", "r²SCAN single point with independent-particle optics (41 atoms, 36 k-points, 1 k-point for the optics, 117 empty bands): 27 s on 16 vCPUs (AMD EPYC).", "Together these used 33 vCPU-minutes."]}}